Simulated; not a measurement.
{"series": "abstraction by a radical, as the face changes (reaction: H(g) + H* → H₂(g); crystal: InN; cover of the other sites: H)", "what_changes": "the face", "about": "These values are gathered from the members' own records, and the series may have further members that aren't given here. A pair of members is compared in the methods that have both. The methods disagree on it if two put it in opposite orders, each by more than any stated margin, and it's otherwise too close to tell if one is within that margin. Signs are counted likewise. A percentage is null where the mean size is within the margin. Agreement between methods doesn't show that they're right.", "quantities": [{"quantity": "the barrier from the lowest earlier minimum on the surface to the saddle, in eV", "methods_and_checks": ["Plane-wave PAW DFT on slabs in the DFT code, with no zero-point terms. A learned potential proposed the structures, r²SCAN+rVV10 converged them, and any other method is a single point on those. This sort of step missed our check against measurements. Against 3 measured activation energies for an H atom to take hydrogen from silicon or diamond, with zero-point terms added and the lowest of our mechanisms for each, r²SCAN+rVV10 was off by 0.15 eV on average (131% of their mean size), and too low in each. Most of that error is diamond's, as silicon has almost no barrier. RPBE has no dispersion term, so can put a state that dispersion binds, as it does a large adsorbed molecule, far too high. The methods' agreement is therefore also counted without it."], "members": [{"member": "(000-1), at a surface N atom, with one top atom in four uncovered", "note": "Its own record lists a doubt.", "r²SCAN+rVV10": 0.33, "HSE06-D3(BJ)": 0.36, "rev-vdW-DF2": 0.26, "RPBE": 0.18}, {"member": "(0001), at a surface In atom, with one top atom in four uncovered", "note": "A path with no barrier was found."}, {"member": "(0001)-2×2 with N adatoms, at a surface N adatom", "r²SCAN+rVV10": 0.23, "HSE06-D3(BJ)": 0.36, "rev-vdW-DF2": 0.09, "RPBE": 0.12}], "agreement": {"margin": 0.03, "all methods but RPBE": {"on_each_member's_sign": {"agree": 2, "disagree": 0}, "on_each_pair's_order": {"agree": 0, "disagree": 0, "too_close_to_tell": 1}}, "all methods": {"on_each_member's_sign": {"agree": 2, "disagree": 0}, "on_each_pair's_order": {"agree": 0, "disagree": 0, "too_close_to_tell": 1}}, "HSE06-D3(BJ) against r²SCAN+rVV10": {"on_each_member's_sign": {"agree": 2, "disagree": 0}, "on_each_pair's_order": {"agree": 0, "disagree": 0, "too_close_to_tell": 1}, "mean_difference": 0.08, "mean_absolute_difference_as_percent_of_the_mean_size": 28.6, "mean_absolute_difference_in_changes_between_members_as_percent_of_their_mean_size": 100.0}, "rev-vdW-DF2 against r²SCAN+rVV10": {"on_each_member's_sign": {"agree": 2, "disagree": 0}, "on_each_pair's_order": {"agree": 1, "disagree": 0}, "mean_difference": -0.105, "mean_absolute_difference_as_percent_of_the_mean_size": 37.5, "mean_absolute_difference_in_changes_between_members_as_percent_of_their_mean_size": 70.0}, "RPBE against r²SCAN+rVV10": {"on_each_member's_sign": {"agree": 2, "disagree": 0}, "on_each_pair's_order": {"agree": 1, "disagree": 0}, "mean_difference": -0.13, "mean_absolute_difference_as_percent_of_the_mean_size": 46.4, "mean_absolute_difference_in_changes_between_members_as_percent_of_their_mean_size": 40.0}}}, {"quantity": "the largest rise on the whole way from the reactants to the products, any desorption included, in eV", "methods_and_checks": ["Plane-wave PAW DFT on slabs in the DFT code, with no zero-point terms. A learned potential proposed the structures, r²SCAN+rVV10 converged them, and any other method is a single point on those. This sort of step missed our check against measurements. Against 3 measured activation energies for an H atom to take hydrogen from silicon or diamond, with zero-point terms added and the lowest of our mechanisms for each, r²SCAN+rVV10 was off by 0.15 eV on average (131% of their mean size), and too low in each. Most of that error is diamond's, as silicon has almost no barrier. RPBE has no dispersion term, so can put a state that dispersion binds, as it does a large adsorbed molecule, far too high. The methods' agreement is therefore also counted without it."], "members": [{"member": "(000-1), at a surface N atom, with one top atom in four uncovered", "note": "Its own record lists a doubt.", "r²SCAN+rVV10": 0.33, "HSE06-D3(BJ)": 0.36, "rev-vdW-DF2": 0.26, "RPBE": 0.23}, {"member": "(0001), at a surface In atom, with one top atom in four uncovered", "note": "No saddle was found. Its own record lists a doubt. One of its states has partly filled levels, and so no true spin state.", "r²SCAN+rVV10": 0.16, "HSE06-D3(BJ)": 0.18, "rev-vdW-DF2": 0.11, "RPBE": 0.0}, {"member": "(0001)-2×2 with N adatoms, at a surface N adatom", "r²SCAN+rVV10": 0.23, "HSE06-D3(BJ)": 0.38, "rev-vdW-DF2": 0.09, "RPBE": 0.17}], "agreement": {"margin": 0.03, "all methods but RPBE": {"on_each_member's_sign": {"agree": 3, "disagree": 0}, "on_each_pair's_order": {"agree": 1, "disagree": 0, "too_close_to_tell": 2}}, "all methods": {"on_each_member's_sign": {"agree": 2, "disagree": 0, "too_close_to_tell": 1}, "on_each_pair's_order": {"agree": 1, "disagree": 0, "too_close_to_tell": 2}}, "HSE06-D3(BJ) against r²SCAN+rVV10": {"on_each_member's_sign": {"agree": 3, "disagree": 0}, "on_each_pair's_order": {"agree": 2, "disagree": 0, "too_close_to_tell": 1}, "mean_difference": 0.0667, "mean_absolute_difference_as_percent_of_the_mean_size": 27.8, "mean_absolute_difference_in_changes_between_members_as_percent_of_their_mean_size": 76.5}, "rev-vdW-DF2 against r²SCAN+rVV10": {"on_each_member's_sign": {"agree": 3, "disagree": 0}, "on_each_pair's_order": {"agree": 2, "disagree": 0, "too_close_to_tell": 1}, "mean_difference": -0.0867, "mean_absolute_difference_as_percent_of_the_mean_size": 36.1, "mean_absolute_difference_in_changes_between_members_as_percent_of_their_mean_size": 52.9}, "RPBE against r²SCAN+rVV10": {"on_each_member's_sign": {"agree": 2, "disagree": 0, "too_close_to_tell": 1}, "on_each_pair's_order": {"agree": 3, "disagree": 0}, "mean_difference": -0.107, "mean_absolute_difference_as_percent_of_the_mean_size": 44.4, "mean_absolute_difference_in_changes_between_members_as_percent_of_their_mean_size": 58.8}}}, {"quantity": "the saddle's energy from the gas, in eV", "methods_and_checks": ["Plane-wave PAW DFT on slabs in the DFT code, with no zero-point terms. A learned potential proposed the structures, r²SCAN+rVV10 converged them, and any other method is a single point on those. This sort of step missed our check against measurements. Against 3 measured activation energies for an H atom to take hydrogen from silicon or diamond, with zero-point terms added and the lowest of our mechanisms for each, r²SCAN+rVV10 was off by 0.15 eV on average (131% of their mean size), and too low in each. Most of that error is diamond's, as silicon has almost no barrier. RPBE has no dispersion term, so can put a state that dispersion binds, as it does a large adsorbed molecule, far too high. The methods' agreement is therefore also counted without it."], "members": [{"member": "(000-1), at a surface N atom, with one top atom in four uncovered", "note": "Its own record lists a doubt.", "r²SCAN+rVV10": 0.15, "HSE06-D3(BJ)": 0.35, "rev-vdW-DF2": 0.02, "RPBE": 0.23}, {"member": "(0001), at a surface In atom, with one top atom in four uncovered", "note": "A path with no barrier was found."}, {"member": "(0001)-2×2 with N adatoms, at a surface N adatom", "r²SCAN+rVV10": 0.17, "HSE06-D3(BJ)": 0.38, "rev-vdW-DF2": 0.02, "RPBE": 0.17}], "agreement": {"margin": 0.03, "all methods but RPBE": {"on_each_member's_sign": {"agree": 0, "disagree": 0, "too_close_to_tell": 2}, "on_each_pair's_order": {"agree": 0, "disagree": 0, "too_close_to_tell": 1}}, "all methods": {"on_each_member's_sign": {"agree": 0, "disagree": 0, "too_close_to_tell": 2}, "on_each_pair's_order": {"agree": 0, "disagree": 0, "too_close_to_tell": 1}}, "HSE06-D3(BJ) against r²SCAN+rVV10": {"on_each_member's_sign": {"agree": 2, "disagree": 0}, "on_each_pair's_order": {"agree": 0, "disagree": 0, "too_close_to_tell": 1}, "mean_difference": 0.205, "mean_absolute_difference_as_percent_of_the_mean_size": 128.1, "mean_absolute_difference_in_changes_between_members_as_percent_of_their_mean_size": null}, "rev-vdW-DF2 against r²SCAN+rVV10": {"on_each_member's_sign": {"agree": 0, "disagree": 0, "too_close_to_tell": 2}, "on_each_pair's_order": {"agree": 0, "disagree": 0, "too_close_to_tell": 1}, "mean_difference": -0.14, "mean_absolute_difference_as_percent_of_the_mean_size": 87.5, "mean_absolute_difference_in_changes_between_members_as_percent_of_their_mean_size": null}, "RPBE against r²SCAN+rVV10": {"on_each_member's_sign": {"agree": 2, "disagree": 0}, "on_each_pair's_order": {"agree": 0, "disagree": 0, "too_close_to_tell": 1}, "mean_difference": 0.04, "mean_absolute_difference_as_percent_of_the_mean_size": 25.0, "mean_absolute_difference_in_changes_between_members_as_percent_of_their_mean_size": null}}}, {"quantity": "the adsorption energy, in eV", "methods_and_checks": ["Plane-wave PAW DFT on slabs in the DFT code, with no zero-point terms. A learned potential proposed the structures, r²SCAN+rVV10 converged them, and any other method is a single point on those. This sort of step missed our check against measurements. Against 3 measured activation energies for an H atom to take hydrogen from silicon or diamond, with zero-point terms added and the lowest of our mechanisms for each, r²SCAN+rVV10 was off by 0.15 eV on average (131% of their mean size), and too low in each. Most of that error is diamond's, as silicon has almost no barrier. RPBE has no dispersion term, so can put a state that dispersion binds, as it does a large adsorbed molecule, far too high. The methods' agreement is therefore also counted without it."], "members": [{"member": "(000-1), at a surface N atom, with one top atom in four uncovered", "note": "Its own record lists a doubt.", "r²SCAN+rVV10": -0.18, "HSE06-D3(BJ)": -0.01, "rev-vdW-DF2": -0.24, "RPBE": 0.05}, {"member": "(0001)-2×2 with N adatoms, at a surface N adatom", "r²SCAN+rVV10": -0.06, "HSE06-D3(BJ)": 0.02, "rev-vdW-DF2": -0.08, "RPBE": 0.05}], "agreement": {"margin": 0.03, "all methods but RPBE": {"on_each_member's_sign": {"agree": 0, "disagree": 0, "too_close_to_tell": 2}, "on_each_pair's_order": {"agree": 0, "disagree": 0, "too_close_to_tell": 1}}, "all methods": {"on_each_member's_sign": {"agree": 0, "disagree": 2}, "on_each_pair's_order": {"agree": 0, "disagree": 0, "too_close_to_tell": 1}}, "HSE06-D3(BJ) against r²SCAN+rVV10": {"on_each_member's_sign": {"agree": 0, "disagree": 0, "too_close_to_tell": 2}, "on_each_pair's_order": {"agree": 0, "disagree": 0, "too_close_to_tell": 1}, "mean_difference": 0.125, "mean_absolute_difference_as_percent_of_the_mean_size": 104.2, "mean_absolute_difference_in_changes_between_members_as_percent_of_their_mean_size": 75.0}, "rev-vdW-DF2 against r²SCAN+rVV10": {"on_each_member's_sign": {"agree": 2, "disagree": 0}, "on_each_pair's_order": {"agree": 1, "disagree": 0}, "mean_difference": -0.04, "mean_absolute_difference_as_percent_of_the_mean_size": 33.3, "mean_absolute_difference_in_changes_between_members_as_percent_of_their_mean_size": 33.3}, "RPBE against r²SCAN+rVV10": {"on_each_member's_sign": {"agree": 0, "disagree": 2}, "on_each_pair's_order": {"agree": 0, "disagree": 0, "too_close_to_tell": 1}, "mean_difference": 0.17, "mean_absolute_difference_as_percent_of_the_mean_size": 141.7, "mean_absolute_difference_in_changes_between_members_as_percent_of_their_mean_size": 100.0}}}, {"quantity": "the reaction energy, in eV", "methods_and_checks": ["Plane-wave PAW DFT on slabs in the DFT code, with no zero-point terms. A learned potential proposed the structures, r²SCAN+rVV10 converged them, and any other method is a single point on those. This sort of step missed our check against measurements. Against 3 measured activation energies for an H atom to take hydrogen from silicon or diamond, with zero-point terms added and the lowest of our mechanisms for each, r²SCAN+rVV10 was off by 0.15 eV on average (131% of their mean size), and too low in each. Most of that error is diamond's, as silicon has almost no barrier. RPBE has no dispersion term, so can put a state that dispersion binds, as it does a large adsorbed molecule, far too high. The methods' agreement is therefore also counted without it."], "members": [{"member": "(000-1), at a surface N atom, with one top atom in four uncovered", "note": "Its own record lists a doubt.", "r²SCAN+rVV10": 0.03, "HSE06-D3(BJ)": 0.26, "rev-vdW-DF2": -0.08, "RPBE": -0.05}, {"member": "(0001), at a surface In atom, with one top atom in four uncovered", "note": "Its own record lists a doubt. One of its states has partly filled levels, and so no true spin state.", "r²SCAN+rVV10": -2.14, "HSE06-D3(BJ)": -2.01, "rev-vdW-DF2": -2.36, "RPBE": -2.25}, {"member": "(0001)-2×2 with N adatoms, at a surface N adatom", "r²SCAN+rVV10": 0.09, "HSE06-D3(BJ)": 0.33, "rev-vdW-DF2": -0.03, "RPBE": -0.02}], "agreement": {"margin": 0.03, "all methods but RPBE": {"on_each_member's_sign": {"agree": 1, "disagree": 1, "too_close_to_tell": 1}, "on_each_pair's_order": {"agree": 3, "disagree": 0}}, "all methods": {"on_each_member's_sign": {"agree": 1, "disagree": 1, "too_close_to_tell": 1}, "on_each_pair's_order": {"agree": 2, "disagree": 0, "too_close_to_tell": 1}}, "HSE06-D3(BJ) against r²SCAN+rVV10": {"on_each_member's_sign": {"agree": 2, "disagree": 0, "too_close_to_tell": 1}, "on_each_pair's_order": {"agree": 3, "disagree": 0}, "mean_difference": 0.2, "mean_absolute_difference_as_percent_of_the_mean_size": 26.5, "mean_absolute_difference_in_changes_between_members_as_percent_of_their_mean_size": 4.9}, "rev-vdW-DF2 against r²SCAN+rVV10": {"on_each_member's_sign": {"agree": 1, "disagree": 0, "too_close_to_tell": 2}, "on_each_pair's_order": {"agree": 3, "disagree": 0}, "mean_difference": -0.15, "mean_absolute_difference_as_percent_of_the_mean_size": 19.9, "mean_absolute_difference_in_changes_between_members_as_percent_of_their_mean_size": 4.9}, "RPBE against r²SCAN+rVV10": {"on_each_member's_sign": {"agree": 1, "disagree": 0, "too_close_to_tell": 2}, "on_each_pair's_order": {"agree": 2, "disagree": 0, "too_close_to_tell": 1}, "mean_difference": -0.1, "mean_absolute_difference_as_percent_of_the_mean_size": 13.3, "mean_absolute_difference_in_changes_between_members_as_percent_of_their_mean_size": 1.3}}}]}